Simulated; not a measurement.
{"formula": "SrCa2Br6", "space_group": "C2/m", "property": "spin–orbit splittings at the band edges", "method": {"name": "r²SCAN with spin–orbit coupling", "program": "dft", "known_error": "In our tests on 11 semiconductors with no atom heavier than tellurium, r²SCAN's split-off energies were typically 5% under the measured ones (in Carrier and Wei, arXiv:cond-mat/0403409), while its gaps are usually too narrow, and its spin splittings have had only one test against measurement (Sakano et al., arXiv:1205.3005)."}, "notes": ["The bands, and so the gap, were made self-consistent with spin–orbit coupling, with no atom moved.", "The crystal has an inversion, which with time reversal keeps every level twofold, so no band's spins are split.", "Coordinates of k are in the reciprocal axes of the conventional cell.", "The remaining notes are on the crystal's structure and ground state.", "The gap of a halide in r²SCAN+rVV10 is typically 25 to 35% too narrow, by our tests."], "caution": "Some of these results are doubtful; see the notes after them.", "structure": {"cell": {"a": 17.518, "b": 4.342, "c": 7.985, "beta": 95.13}, "sites": [["Sr", "2a", 0, 0, 0], ["Ca", "4i", 0.3318, 0, 0.6597], ["Br", "4i", 0.1724, 0, 0.0985], ["Br", "4i", 0.167, 0, 0.5847], ["Br", "4i", 0.4964, 0, 0.7364]], "relaxed_in": "r²SCAN+rVV10", "starting_structure": "a calculated one from the Alexandria database"}, "values": {"r²SCAN_gap_without_the_coupling_eV": 4.98, "r²SCAN_gap_with_the_coupling_eV": 4.9, "valence_top_at": "Γ", "conduction_bottom_at": "zone-boundary point k = (1, 0, 0)", "valence_spin_splitting_meV": 0, "valence_spin_splitting_coefficient_α_eV_Å": 0, "conduction_spin_splitting_meV": 0, "conduction_spin_splitting_coefficient_α_eV_Å": 0}, "ground_state": {"method": "r²SCAN+rVV10", "program": "dft", "energy_above_hull_meV_per_atom": 25, "magnetic_order": "none"}, "notes_on_the_results": {"notes": ["Without the coupling, the valence edge at Γ has three levels within 444 meV. With it, the second pair of levels there lies 360 meV lower than the first, and the third 546 meV lower. The closest fit to one threefold level has a split-off energy of 233 meV. That doesn't count as a value, since levels so far apart may be unrelated, and fit by chance.", "Without the coupling, the conduction edge isn't a threefold level that lies clear of the other bands, so it gets no split-off energy."]}, "run_times": {"this_property": ["r²SCAN single point, 2 runs (9 atoms): 10 s (36 k-points) and 32 s (150 k-points) on 4 vCPUs (Intel Xeon).", "r²SCAN single point with band energies (9 atoms, 36 k-points, bands at 86 k-points): 6 s on 16 vCPUs (AMD EPYC).", "r²SCAN single point with band energies (9 atoms, 36 k-points, bands at 25 k-points): 11 s on 4 vCPUs (AMD EPYC).", "r²SCAN+SOC single point with band energies (9 atoms, 36 k-points, with a search for the band edges over many further k-points): 14 s on 16 vCPUs (AMD EPYC).", "Together these used 8.9 vCPU-minutes."]}}